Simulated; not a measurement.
{"formula": "Eu3HgO", "space_group": "Pm-3m", "property": "electric field gradients and quadrupole couplings", "method": {"name": "r²SCAN+rVV10", "program": "dft", "known_error": "In our tests on 74 crystals, none a known magnet or with a U, 83 quadrupole couplings lay typically 10% from the measured ones, but small ones can be far off, and in four salts with nearly degenerate d orbitals Fe's Mössbauer splittings were mostly 1.6 to 3 times too large."}, "notes": ["The gradients are for atoms at rest. Vzz is the tensor's principal value of largest size. A coupling is the size of eQVzz/h, for the isotope's tabulated quadrupole moment Q (Stone, IAEA, INDC(NDS)-0833, 2021).", "Spin–orbit coupling is left out, which can move the gradients at and beside Eu and Hg. In our tests it moved some heavy elements' by next to nothing, and Bi's in Bi₂Se₃ by over half.", "We haven't compared a gradient at Eu with measurement, so the known error doesn't cover it.", "The gradients are those of the magnetic state, whose order, uneven filling of the orbitals or slight distortion can give a site a gradient or an asymmetry that the structure's symmetry forbids. Where it makes a site's atoms differ, the largest is given. An NQR line leaves out the hyperfine field of that order, which would split it.", "The remaining notes are on the crystal's structure and ground state.", "r²SCAN puts Eu's filled 4f levels too high, which narrows the gap of a compound of divalent Eu or closes it, and its volume can be 5% too small. It also binds trivalent Eu too weakly, by about 0.6 eV for each Eu atom beyond its usual error, in our test against measurement."], "caution": "The crystal's structure or ground state is in some doubt; see the notes after the results.", "structure": {"cell": {"a": 4.966}, "sites": [["Eu", "3c", 0, 0.5, 0.5], ["Hg", "1a", 0, 0, 0], ["O", "1b", 0.5, 0.5, 0.5]], "relaxed_in": "r²SCAN+rVV10", "starting_structure": "a calculated one from the Alexandria database"}, "values": {"sites": {"Eu": {"Vzz_1e21_V_per_m2": -21.4, "asymmetry": 0.0, "Vzz_axis": "along ⟨100⟩ (towards a neighbouring O)", "isotope": "151Eu", "quadrupole_coupling_size_MHz": 468, "highest_NQR_line_MHz": 140}, "Hg": {"Vzz_1e21_V_per_m2": 0.0}, "O": {"Vzz_1e21_V_per_m2": 0.0}}}, "ground_state": {"method": "r²SCAN+rVV10", "program": "dft", "energy_above_hull_meV_per_atom": 11, "magnetic_order": "ferromagnetic"}, "notes_on_the_results": {"notes": ["Among the atoms of Eu, Vzz lies along 3 different directions.", "The remaining notes are on the crystal's structure and ground state.", "r²SCAN+rVV10 can choose the wrong magnetic order in a metal."]}, "run_times": {"this_property": ["r²SCAN+rVV10 single point with electric field gradients (5 atoms, 3,456 k-points, spin-polarised): 24 s on 16 vCPUs (AMD EPYC).", "r²SCAN+rVV10 single point with electric field gradients (5 atoms, 1,458 k-points, spin-polarised): 49 s on 4 vCPUs (AMD EPYC).", "Together these used 9.7 vCPU-minutes."]}}